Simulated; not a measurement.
{"series": "Core levels after adsorption of ZrCl4 on hydroxylated HfO₂", "what_changes": "its form and face", "about": "These values are gathered from the members' own records, and the series may have further members that aren't given here. A pair of members is compared in the methods that have both. The methods disagree on it if two put it in opposite orders, each by more than any stated margin, and it's otherwise too close to tell if one is within that margin. Signs are counted likewise. A percentage is null where the mean size is within the margin. Agreement between methods doesn't show that they're right.", "quantities": [{"quantity": "Zr 3d5/2 binding energy from the clean face's vacuum level, in eV", "methods_and_checks": ["Plane-wave PAW DFT in VASP 6.6.1, as the difference of total energies with and without a core hole, corrected on a surface for the hole's periodic images. Each functional takes the same structure, which r²SCAN+rVV10 in our DFT code relaxed, mostly from a learned potential's proposal. Each element's binding energies are tied to one measured line, so the functionals' agreement on their size shows little, and it's their changes between members that test them. The runs have a frozen core, and on our test molecules r²SCAN's 2p shifts of Al, Si, P and S were on average 6 to 7% larger than all-electron PySCF's, by up to 0.6 eV, and some metals' were off by as large a share or more. A small shift whose initial- and final-state parts nearly cancel can be off by a larger one. A member with unlike atoms of an element gives the sort that its note names. Unless the quantity names an element, that atom can be of another element from one member to the next, as the one that binds comes first. Outside metals each face has its own zero, its vacuum level, so a change of binding energy between faces includes that of their potentials, and spectra wouldn't show it as it stands. Members can differ in their site and coverage, and their own records have the known errors."], "members": [{"member": "hydroxylated monoclinic HfO₂(-111), with 2.3 terminal OH and 2.3 bridging OH per nm²", "note": "3d5/2 of Zr in ZrCl4, bonded to 4 Cl, and to 2 O of the surface; its sort is unchecked against measurements", "r²SCAN": 187.38, "HSE06": 187.43, "PBEsol": 186.96}, {"member": "amorphous HfO₂ with 6.7 OH per nm²", "note": "3d5/2 of Zr in ZrCl4, bonded to 4 Cl, and to 2 O of the surface; its sort is unchecked against measurements", "r²SCAN": 186.76, "HSE06": 186.8, "PBEsol": 186.34}], "agreement": {"margin": 0.1, "all methods": {"on_each_member's_sign": {"agree": 2, "disagree": 0}, "on_each_pair's_order": {"agree": 1, "disagree": 0}}, "HSE06 against r²SCAN": {"on_each_member's_sign": {"agree": 2, "disagree": 0}, "on_each_pair's_order": {"agree": 1, "disagree": 0}, "mean_difference": 0.045, "mean_absolute_difference_as_percent_of_the_mean_size": 0.0, "mean_absolute_difference_in_changes_between_members_as_percent_of_their_mean_size": 1.6}, "PBEsol against r²SCAN": {"on_each_member's_sign": {"agree": 2, "disagree": 0}, "on_each_pair's_order": {"agree": 1, "disagree": 0}, "mean_difference": -0.42, "mean_absolute_difference_as_percent_of_the_mean_size": 0.2, "mean_absolute_difference_in_changes_between_members_as_percent_of_their_mean_size": 0.0}}}, {"quantity": "shift from free ZrCl4's Zr bonded to 4 Cl, in eV", "methods_and_checks": ["Plane-wave PAW DFT in VASP 6.6.1, as the difference of total energies with and without a core hole, corrected on a surface for the hole's periodic images. Each functional takes the same structure, which r²SCAN+rVV10 in our DFT code relaxed, mostly from a learned potential's proposal. Each element's binding energies are tied to one measured line, so the functionals' agreement on their size shows little, and it's their changes between members that test them. The runs have a frozen core, and on our test molecules r²SCAN's 2p shifts of Al, Si, P and S were on average 6 to 7% larger than all-electron PySCF's, by up to 0.6 eV, and some metals' were off by as large a share or more. A small shift whose initial- and final-state parts nearly cancel can be off by a larger one. A member with unlike atoms of an element gives the sort that its note names. Unless the quantity names an element, that atom can be of another element from one member to the next, as the one that binds comes first. Outside metals each face has its own zero, its vacuum level, so a change of binding energy between faces includes that of their potentials, and spectra wouldn't show it as it stands. Members can differ in their site and coverage, and their own records have the known errors."], "members": [{"member": "hydroxylated monoclinic HfO₂(-111), with 2.3 terminal OH and 2.3 bridging OH per nm²", "note": "3d5/2 of Zr in ZrCl4, bonded to 4 Cl, and to 2 O of the surface; counted from free ZrCl4's Zr bonded to 4 Cl; its sort is unchecked against measurements", "r²SCAN": -1.97, "HSE06": -1.92, "PBEsol": -2.0}, {"member": "amorphous HfO₂ with 6.7 OH per nm²", "note": "3d5/2 of Zr in ZrCl4, bonded to 4 Cl, and to 2 O of the surface; counted from free ZrCl4's Zr bonded to 4 Cl; its sort is unchecked against measurements", "r²SCAN": -2.59, "HSE06": -2.55, "PBEsol": -2.61}], "agreement": {"margin": 0.1, "all methods": {"on_each_member's_sign": {"agree": 2, "disagree": 0}, "on_each_pair's_order": {"agree": 1, "disagree": 0}}, "HSE06 against r²SCAN": {"on_each_member's_sign": {"agree": 2, "disagree": 0}, "on_each_pair's_order": {"agree": 1, "disagree": 0}, "mean_difference": 0.045, "mean_absolute_difference_as_percent_of_the_mean_size": 2.0, "mean_absolute_difference_in_changes_between_members_as_percent_of_their_mean_size": 1.6}, "PBEsol against r²SCAN": {"on_each_member's_sign": {"agree": 2, "disagree": 0}, "on_each_pair's_order": {"agree": 1, "disagree": 0}, "mean_difference": -0.025, "mean_absolute_difference_as_percent_of_the_mean_size": 1.1, "mean_absolute_difference_in_changes_between_members_as_percent_of_their_mean_size": 1.6}}}, {"quantity": "Cl 2p3/2 binding energy from the clean face's vacuum level, in eV", "methods_and_checks": ["Plane-wave PAW DFT in VASP 6.6.1, as the difference of total energies with and without a core hole, corrected on a surface for the hole's periodic images. Each functional takes the same structure, which r²SCAN+rVV10 in our DFT code relaxed, mostly from a learned potential's proposal. Each element's binding energies are tied to one measured line, so the functionals' agreement on their size shows little, and it's their changes between members that test them. The runs have a frozen core, and on our test molecules r²SCAN's 2p shifts of Al, Si, P and S were on average 6 to 7% larger than all-electron PySCF's, by up to 0.6 eV, and some metals' were off by as large a share or more. A small shift whose initial- and final-state parts nearly cancel can be off by a larger one. A member with unlike atoms of an element gives the sort that its note names. Unless the quantity names an element, that atom can be of another element from one member to the next, as the one that binds comes first. Outside metals each face has its own zero, its vacuum level, so a change of binding energy between faces includes that of their potentials, and spectra wouldn't show it as it stands. Members can differ in their site and coverage, and their own records have the known errors."], "members": [{"member": "hydroxylated monoclinic HfO₂(-111), with 2.3 terminal OH and 2.3 bridging OH per nm²", "note": "2p3/2 of Cl in ZrCl4, bonded to Zr, and to 2 Hf of the surface; its sort is unchecked against measurements", "r²SCAN": 203.54, "HSE06": 203.55, "PBEsol": 203.57}, {"member": "amorphous HfO₂ with 6.7 OH per nm²", "note": "2p3/2 of Cl in ZrCl4, bonded to Zr, and to Hf of the surface; the mean of 1 at 203.01 and 1 at 203.37 in r²SCAN; its sort is unchecked against measurements", "r²SCAN": 203.19, "HSE06": 203.24, "PBEsol": 203.21}], "agreement": {"margin": 0.1, "all methods": {"on_each_member's_sign": {"agree": 2, "disagree": 0}, "on_each_pair's_order": {"agree": 1, "disagree": 0}}, "HSE06 against r²SCAN": {"on_each_member's_sign": {"agree": 2, "disagree": 0}, "on_each_pair's_order": {"agree": 1, "disagree": 0}, "mean_difference": 0.03, "mean_absolute_difference_as_percent_of_the_mean_size": 0.0, "mean_absolute_difference_in_changes_between_members_as_percent_of_their_mean_size": 11.4}, "PBEsol against r²SCAN": {"on_each_member's_sign": {"agree": 2, "disagree": 0}, "on_each_pair's_order": {"agree": 1, "disagree": 0}, "mean_difference": 0.025, "mean_absolute_difference_as_percent_of_the_mean_size": 0.0, "mean_absolute_difference_in_changes_between_members_as_percent_of_their_mean_size": 2.9}}}, {"quantity": "shift from free ZrCl4's Cl bonded to Zr, in eV", "methods_and_checks": ["Plane-wave PAW DFT in VASP 6.6.1, as the difference of total energies with and without a core hole, corrected on a surface for the hole's periodic images. Each functional takes the same structure, which r²SCAN+rVV10 in our DFT code relaxed, mostly from a learned potential's proposal. Each element's binding energies are tied to one measured line, so the functionals' agreement on their size shows little, and it's their changes between members that test them. The runs have a frozen core, and on our test molecules r²SCAN's 2p shifts of Al, Si, P and S were on average 6 to 7% larger than all-electron PySCF's, by up to 0.6 eV, and some metals' were off by as large a share or more. A small shift whose initial- and final-state parts nearly cancel can be off by a larger one. A member with unlike atoms of an element gives the sort that its note names. Unless the quantity names an element, that atom can be of another element from one member to the next, as the one that binds comes first. Outside metals each face has its own zero, its vacuum level, so a change of binding energy between faces includes that of their potentials, and spectra wouldn't show it as it stands. Members can differ in their site and coverage, and their own records have the known errors."], "members": [{"member": "hydroxylated monoclinic HfO₂(-111), with 2.3 terminal OH and 2.3 bridging OH per nm²", "note": "2p3/2 of Cl in ZrCl4, bonded to Zr, and to 2 Hf of the surface; counted from free ZrCl4's Cl bonded to Zr; its sort is unchecked against measurements", "r²SCAN": -2.46, "HSE06": -2.48, "PBEsol": -2.44}, {"member": "amorphous HfO₂ with 6.7 OH per nm²", "note": "2p3/2 of Cl in ZrCl4, bonded to Zr, and to Hf of the surface; the mean of 1 at -2.99 and 1 at -2.63 in r²SCAN; counted from free ZrCl4's Cl bonded to Zr; its sort is unchecked against measurements", "r²SCAN": -2.81, "HSE06": -2.79, "PBEsol": -2.8}], "agreement": {"margin": 0.1, "all methods": {"on_each_member's_sign": {"agree": 2, "disagree": 0}, "on_each_pair's_order": {"agree": 1, "disagree": 0}}, "HSE06 against r²SCAN": {"on_each_member's_sign": {"agree": 2, "disagree": 0}, "on_each_pair's_order": {"agree": 1, "disagree": 0}, "mean_difference": 0.0, "mean_absolute_difference_as_percent_of_the_mean_size": 0.8, "mean_absolute_difference_in_changes_between_members_as_percent_of_their_mean_size": 11.4}, "PBEsol against r²SCAN": {"on_each_member's_sign": {"agree": 2, "disagree": 0}, "on_each_pair's_order": {"agree": 1, "disagree": 0}, "mean_difference": 0.015, "mean_absolute_difference_as_percent_of_the_mean_size": 0.6, "mean_absolute_difference_in_changes_between_members_as_percent_of_their_mean_size": 2.9}}}, {"quantity": "shift from the substrate's own line, of a surface atom that the species has changed, in eV", "methods_and_checks": ["Plane-wave PAW DFT in VASP 6.6.1, as the difference of total energies with and without a core hole, corrected on a surface for the hole's periodic images. Each functional takes the same structure, which r²SCAN+rVV10 in our DFT code relaxed, mostly from a learned potential's proposal. Each element's binding energies are tied to one measured line, so the functionals' agreement on their size shows little, and it's their changes between members that test them. The runs have a frozen core, and on our test molecules r²SCAN's 2p shifts of Al, Si, P and S were on average 6 to 7% larger than all-electron PySCF's, by up to 0.6 eV, and some metals' were off by as large a share or more. A small shift whose initial- and final-state parts nearly cancel can be off by a larger one. A member with unlike atoms of an element gives the sort that its note names. Unless the quantity names an element, that atom can be of another element from one member to the next, as the one that binds comes first. Outside metals each face has its own zero, its vacuum level, so a change of binding energy between faces includes that of their potentials, and spectra wouldn't show it as it stands. Members can differ in their site and coverage, and their own records have the known errors."], "members": [{"member": "hydroxylated monoclinic HfO₂(-111), with 2.3 terminal OH and 2.3 bridging OH per nm²", "note": "4f7/2 of surface Hf bonded to 6 O, and to Cl of the species; its sort is unchecked against measurements", "r²SCAN": 0.19, "HSE06": 0.21, "PBEsol": 0.18}, {"member": "amorphous HfO₂ with 6.7 OH per nm²", "note": "4f7/2 of surface Hf bonded to 6 O, and to Cl of the species; its sort is unchecked against measurements", "r²SCAN": 0.17, "HSE06": 0.19, "PBEsol": 0.14}], "agreement": {"margin": 0.1, "all methods": {"on_each_member's_sign": {"agree": 2, "disagree": 0}, "on_each_pair's_order": {"agree": 0, "disagree": 0, "too_close_to_tell": 1}}, "HSE06 against r²SCAN": {"on_each_member's_sign": {"agree": 2, "disagree": 0}, "on_each_pair's_order": {"agree": 0, "disagree": 0, "too_close_to_tell": 1}, "mean_difference": 0.02, "mean_absolute_difference_as_percent_of_the_mean_size": 11.1, "mean_absolute_difference_in_changes_between_members_as_percent_of_their_mean_size": null}, "PBEsol against r²SCAN": {"on_each_member's_sign": {"agree": 2, "disagree": 0}, "on_each_pair's_order": {"agree": 0, "disagree": 0, "too_close_to_tell": 1}, "mean_difference": -0.02, "mean_absolute_difference_as_percent_of_the_mean_size": 11.1, "mean_absolute_difference_in_changes_between_members_as_percent_of_their_mean_size": null}}}]}